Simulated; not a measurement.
{"formula": "Fr2LiTlBr6", "space_group": "Fm-3m", "property": "refractive index and optical absorption", "method": {"name": "r²SCAN+rVV10 by independent particles, moved to HSE06's gap, without excitons, local fields, phonons or spin–orbit coupling", "program": "dft", "known_error": "In our tests on 54 crystals with direct gaps over 1.2 eV, it missed the refractive index measured below the gap by 3% on average, while Abbe numbers were about a quarter too high, and absorption near the edge was often only half the measured."}, "notes": ["If p, d or f levels of Tl form a band edge, spin–orbit coupling mixes them, which can brighten a weak or forbidden transition, though not one that parity forbids.", "The onsets share the error of HSE06's gap. In our tests on 150 semiconductors to which it gave 1 to 4 eV, HSE06 missed the measured gap by 0.3 eV on average, and was up to about 1 eV too narrow in ionic ones.", "The remaining notes are on the crystal's structure and ground state.", "Nearly all the compounds of Fr from which the hull is built are copies of like elements' compounds, so a missing competing phase is likelier than usual."], "caution": "Some of these results are doubtful; see the notes after them.", "structure": {"cell": {"a": 10.98}, "sites": [["Fr", "8c", 0.25, 0.25, 0.25], ["Li", "4a", 0, 0, 0], ["Tl", "4b", 0.5, 0.5, 0.5], ["Br", "24e", 0.249, 0, 0]], "relaxed_in": "r²SCAN+rVV10", "starting_structure": "a guess, made by putting other elements into another crystal's structure, with its cell estimated from like compounds, by learned potentials and a fit to DFT's volumes"}, "values": {"refractive_index_at_long_wavelengths": 2.02, "electronic_permittivity": 4.07, "refractive_index_at_589_nm": 2.24, "abbe_number": null, "onset_of_direct_absorption_at_1_per_μm_eV": 1.89, "onset_above_band_gap_eV": 0.28, "onset_of_direct_absorption_at_10_per_μm_eV": 2.73, "direct_absorption_at_589_nm_per_μm": 4.5, "efficiency_of_an_ideal_solar_cell_0.5_μm_thick_by_direct_absorption_percent": 20.5}, "ground_state": {"method": "r²SCAN+rVV10", "program": "dft", "energy_above_hull_meV_per_atom": 3, "magnetic_order": "none"}, "notes_on_the_results": {"notes": ["Every transition is moved up by 0.63 eV, which makes the least direct gap 1.61 eV, as in HSE06. That is also its band gap.", "The transition across r²SCAN+rVV10's least direct gap, at Γ, is forbidden or nearly so: its Kane energy 2|p|²/m is under 0.01 eV. The first transition at that point whose mean Kane energy is 1 eV or more lies 0.28 eV higher.", "Up to 9 eV, the mean ε₂, smoothed by 0.1 eV, has peaks of 1.8 at 2.9 eV, 3.3 at 4.7 eV and 4.4 at 8.3 eV.", "Light of 589 nm lies above the direct gap, so the index there is the real part of a complex one, which we haven't tested and which can change fast with the wavelength. The index doesn't rise from 656 nm to 486, where it is 2.30 and 2.17, so it has no Abbe number.", "Sunlight (AM1.5G) offers 25.2 mA/cm² above the band gap of 1.61 eV, of which a film 500 nm thick on a mirror, with no reflection at its front, absorbs 17.1. With only the radiative loss of a perfect absorber with that gap, a film's efficiency would be 20.5%.", "Spin–orbit coupling, which is left out, narrows the least direct gap by 0.11 eV, and may move the onsets by as much.", "The remaining notes are on the crystal's structure and ground state.", "At its size, the gap in r²SCAN+rVV10 is typically 20 to 40% too narrow, by our tests, and can be under half the real one."]}, "run_times": {"this_property": ["HSE06 single point (10 atoms, 4×4×4 k-mesh): 19 s on 16 vCPUs (Intel Xeon).", "r²SCAN+rVV10 single point with independent-particle optics, 2 runs (10 atoms, 5×5×5 k-mesh): 20 s (1 k-point for the optics, 17 empty bands) and 80 s (58 empty bands, k·p interpolation between the k-points) on 4 vCPUs (AMD EPYC).", "Together these used 12 vCPU-minutes."]}}